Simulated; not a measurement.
{"formula": "Na3Sr2PaSe6", "space_group": "C2/m", "property": "effective masses", "method": {"name": "r²SCAN+rVV10 without spin–orbit coupling or phonons, as the bare bands' conductivity masses, averaged over each edge's carriers at 300 K", "program": "The DFT code and BoltzTraP2 26.3.1"}, "notes": ["A carrier's mass is the harmonic mean over directions.", "The distance to the next band is the least at one k-point, among the states within 0.1 eV of the edge.", "A density-of-states mass gives the effective density of states at 300 K, and can lie under the conductivity mass where a band isn't parabolic.", "Values are capped at 50 mₑ. A heavier mass is only rough, and the interpolation's noise can make it far too light.", "In reality an actinide's 5f bands are much changed by spin–orbit coupling and by correlation, which are left out, so the figures for any edge that is made of them are only a rough guide.", "Coordinates of k are in the reciprocal axes of the conventional cell.", "The remaining notes are on the crystal's structure and ground state.", "Few compounds of Pa have been made, so a missing competing phase is likelier than usual.", "The gap in r²SCAN+rVV10 is typically 20 to 30% too narrow, by our tests.", "With spin–orbit coupling a gap in r²SCAN+rVV10 is usually too narrow, so it needn't be nearer the real one than the gap without."], "caution": "Some of these results are doubtful; see the notes after them.", "structure": {"cell": {"a": 7.47, "b": 12.935, "c": 7.255, "beta": 110.31}, "sites": [["Na", "2a", 0, 0, 0], ["Na", "4g", 0, 0.3311, 0], ["Sr", "4h", 0, 0.1667, 0.5], ["Pa", "2d", 0, 0.5, 0.5], ["Se", "4i", 0.2749, 0, 0.7352], ["Se", "8j", 0.2333, 0.347, 0.7412]], "relaxed_in": "r²SCAN+rVV10", "starting_structure": "a calculated one from the Alexandria database"}, "values": {"electron_mass_mₑ": "over 50", "electron_masses_by_direction_mₑ": {"at 5° from a": "over 50", "along b": "over 50", "at 5° from the normal to the ab plane": "over 50"}, "electron_density_of_states_mass_mₑ": 24, "effective_density_of_conduction_states_at_300_K_per_cm3": 3e+21, "conduction_bottom_at": "zone-boundary point k = (0, 1, 0.5)", "distance_to_the_next_conduction_band_eV": 0.14, "hole_mass_mₑ": 1.6, "hole_masses_by_direction_mₑ": {"at 9° from the normal to the bc plane": 1.3, "along b": 1.6, "at 9° from c": 2.2}, "hole_density_of_states_mass_mₑ": 4.0, "effective_density_of_valence_states_at_300_K_per_cm3": 2e+20, "valence_top_at": "zone-boundary point k = (0, 1, 0.5)", "distance_to_the_next_valence_band_eV": 0.17}, "ground_state": {"method": "r²SCAN+rVV10", "program": "dft", "energy_above_hull_meV_per_atom": 0, "magnetic_order": "none"}, "notes_on_the_results": {"notes": ["Electrons, whose edge lies at the zone-boundary point k = (0, 1, 0.5): 68 mₑ at 5° from a, 84 along b and 220 at 5° from the normal to the ab plane, with a harmonic mean of 96. Their density-of-states mass, with all bands and valleys, is 24.1 mₑ. At the edge's own wavevector, the next band lies 0.29 eV higher. Among the states within 0.1 eV of the edge, that vertical distance falls to about 0.14 eV."], "on_the_method": {"known_error": "We have no test on bands as narrow as its electrons', whose masses depend strongly on the functional, and whose real carriers often hop as small polarons."}}, "run_times": {"this_property": ["r²SCAN+rVV10 single point with band energies, 5 runs (12 atoms, 30 k-points): from 16 s (bands at 55 k-points) to 30 s (bands at 320 k-points) on 16 vCPUs (Intel Xeon), summing to 1.9 min.", "BoltzTraP2, band interpolation and Boltzmann transport (12 atoms, 11 bands, 570 irreducible k-points): 9 s on 4 vCPUs (AMD EPYC).", "Together these used 30 vCPU-minutes."]}}